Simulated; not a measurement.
{"material": "Hf0.5Zr0.5O2 with Ba on 3.12% of the cation sites and compensating vacancies on 1.56% of the O sites, as a (111) film at -2% biaxial strain", "series": ["Hf0.5Zr0.5O2 with 1 X on cation sites and 1 anion vacancy, in a cell of 32 formula units, as a (111) film at -2% strain: the element X changes", "Hf0.5Zr0.5O2 with 1 Ba on cation sites and 1 anion vacancy, in a cell of 32 formula units, as a (111) film: the strain changes", "Fluorite oxides with 1 Ba on cation sites and 1 anion vacancy, in a cell of 32 formula units, as a (111) film at -2% strain: the host changes", "Hf0.5Zr0.5O2 with n Ba on cation sites and n anion vacancies, in a cell of 32 formula units, as a (111) film at -2% strain: the number n changes"], "method": "Plane-wave PAW DFT in our DFT code, with static nuclei, in a neutral periodic cell of 32 formula units, Zr16Hf15BaO63. Structures were searched with the learned potential PET-MAD, which also proposed the steps, and relaxed on r²SCAN+rVV10's forces at the k-point (¼, ¼, ¼). Values in r²SCAN, PBEsol and LDA are each relaxed again in that functional, on its own lattice, and HSE06's are single points on the r²SCAN+rVV10 structures. Energies, gaps and charges are taken on four k-points that include Γ, after a search for lower electronic states, which also tries spin in the main method, and in the others if the gap is narrow. A gap is between the last filled and the first empty level there, a defect's included. The smooth cutoff is centred at 570 eV, or 510 eV in HSE06. The film is a bulk cell with no surfaces, whose plane is held at this strain from the same composition's stress-free polar phase (positive is tensile). It can stretch and shear out of that plane. The polar phase's long axis is a, its polar and spacer layers alternate along b, and its polar axis is c. Space groups are those of the pure oxides. The starting state was tested for a plateau by relaxing its atoms further, towards 0.001 eV/Å, and then its cell if they moved, and any fall of over 0.5 meV per formula unit was kept. The reversed states and any minimum on a route weren't tested so. The cations are in one fixed quasi-random arrangement. Coordinations are Hoppe's effective ones, with their weighted bond lengths. The dopants' and vacancies' sites aren't searched again in the reversed state, so it can differ in energy. Uniform reversal is a climbing elastic band on which the rows of anions along c are held in step, as is the ions' net shift along a and b. The atoms are otherwise free. A barrier is its top over the starting state. That top wasn't tested for a second unstable direction, so a lower way may lie beside it. The polarisation is half the charge that a reversal moves along c, by Berry phases. Those phases, and the images' and the reversed state's energies, are at (¼, ¼, ¼). The steepest slope is the field along c at which the band's own path would run downhill throughout. Nothing is relaxed in a field, so it only estimates the intrinsic coercive field. Real films switch by nuclei and moving walls, at lower fields. The free path holds no atoms, and its barrier depends on the cell's size. It was searched with PET-MAD, on which its way between the saddles rests. The other methods have only the saddle that is highest in the main one.", "known_errors": ["The checks against measurements give mean differences, for r²SCAN+rVV10 unless another method is named. Our marks were set beforehand. A value's is in brackets, and changes between compositions or stresses have to be within 50% of their size, with 80% going the right way.", "The polarisation by the tetragonal route, against spontaneous ones inferred from Y-doped HfO2 films: 12% off on 3 values (mark 20%). This met our marks.", "That polarisation, against √3 times the remanent one of (111) HfO2 films with Ce, Y or Zr: 2.1 times as large on 5 values (mark 20%); the changes are 46% off; 2 of 2 go the right way. This missed our marks. A remanent value counts only the part of a film that is polar and switches.", "The steepest slope of a uniform reversal's energy against its polarisation, on the route where it's least, against the coercive fields along c of (111) HfO2 films with Ce, Y or Zr: 7.7 times as large on 5 values (mark 50%). This missed our marks. Films switch by nuclei and moving walls.", "Barriers have no measured values. Other dopants weren't checked, nor the effects of vacancies or strain.", "VASP's r²SCAN+rVV10 differs by 4% on 22 barriers (of 74 meV per formula unit on average).", "In undoped crystals, on 24 barriers (of 106 meV per formula unit on average), the differences from the RPA are 5% for r²SCAN+rVV10, 7% for r²SCAN, 5% for PBEsol, 9% for LDA and 12% for HSE06.", "The free path is searched twice, the second time harder, and the lower sound one is kept. ", "Our DFT code warns that the Berry phases' mesh is coarse, but 2×2×4 k-points changed 15 polarisations by 0.3% at most.", "Another quasi-random arrangement of the dopants changed 48 uniform barriers by 11% on average, and 37 meV per formula unit at most."], "starting_state": {"r²SCAN+rVV10": {"a_b_c_A": [5.225, 5.007, 5.051], "angles_deg": [88.6, 88.7, 88.6], "volume_per_cation_site_A3": 33.01, "by_element": {"Ba": {"coordination": 6.9, "bond_A": 2.579, "bader_charge_e": 1.52}, "Hf": {"coordination": 6.7, "bond_A": 2.115, "bader_charge_e": 2.72}, "Zr": {"coordination": 6.7, "bond_A": 2.131, "bader_charge_e": 2.68}, "O": {"coordination": 3.3, "bond_A": 2.123, "bader_charge_e": -1.35}}, "mean_anion_shifts_from_fluorite_A": {"tetragonal_along_a": 0.349, "polar_along_c": 0.305, "antipolar_along_c": 0.302}, "mean_stress_in_the_plane_GPa": -8.3}, "gap_eV": {"r²SCAN+rVV10": 4.33, "HSE06": 5.41}}, "uniform_reversal": {"by the tetragonal structure": {"motion": "The threefold oxygens go back through their fluorite sites, and the same layers end polar.", "no_band_to_a_reversed_state": "In r²SCAN+rVV10 the reversed state relaxed to a structure nearer to the tetragonal phase. It ended 0.36 Å rms from the pure tetragonal phase, with 3 atoms over 0.7 Å from its sites, and 23% of the way to the monoclinic phase.", "HSE06_along_the_band": {"about": "The r²SCAN+rVV10 top is image 3, where the start is 0. HSE06 was run on each inner image whose r²SCAN+rVV10 energy over the start is positive and exceeds 80% of HSE06's at that top, and its highest counts as its top. Its own path wasn't relaxed.", "energy_by_image_meV_per_formula_unit": {"2": 18.4, "3": 23.4, "4": 14.7, "5": -2.3}}, "r²SCAN+rVV10": {"tetragonal_minimum": "a distorted one, in which only 0% of the Hf and Zr that could have eight bonds keep them", "anions'_mean_travel_against_the_cations_A": 0.27, "effective_charge_of_an_anion_over_that_travel_e": -2.02, "images": {"charge_switched_uC_per_cm2": [0.0, 7.5, 16.4, 28.1, 37.7, 46.7, 52.0], "energy_meV_per_formula_unit": [0.0, 9.3, 27.9, 37.2, 32.3, 20.3, 12.5], "largest_force_left_eV_per_A": 0.04}}, "top": {"r²SCAN+rVV10": {"a_b_c_A": [5.282, 5.056, 5.078], "angles_deg": [87.7, 87.8, 87.5], "volume_per_cation_site_A3": 33.82, "by_element": {"Ba": {"coordination": 7.1, "bond_A": 2.601, "bader_charge_e": 1.54}, "Hf": {"coordination": 6.3, "bond_A": 2.108, "bader_charge_e": 2.72}, "Zr": {"coordination": 6.2, "bond_A": 2.122, "bader_charge_e": 2.68}, "O": {"coordination": 3.2, "bond_A": 2.117, "bader_charge_e": -1.35}}, "mean_anion_shifts_from_fluorite_A": {"tetragonal_along_a": 0.337, "polar_along_c": 0.158, "antipolar_along_c": 0.148}, "mean_stress_in_the_plane_GPa": -5.0}, "gap_eV": {"r²SCAN+rVV10": 4.45, "HSE06": 5.53}}}, "with the layers changing roles": {"motion": "The spacer layers turn polar as the polar ones turn into spacers. Halfway is the Pbcn structure, or the tetragonal one where the antipolar shift vanishes.", "barrier_meV_per_formula_unit": {"r²SCAN+rVV10": 55.3, "r²SCAN": 47.0, "PBEsol": 48.5, "LDA": 52.0, "HSE06": 41.5}, "polarisation_uC_per_cm2": {"r²SCAN+rVV10": 51.5, "r²SCAN": 48.9, "PBEsol": 51.0, "LDA": 52.8}, "steepest_slope_as_a_field_there_and_back_MV_per_cm": {"r²SCAN+rVV10": [10.0, 4.5], "r²SCAN": [11.8, 4.7], "PBEsol": [9.1, 4.4], "LDA": [9.9, 3.7]}, "reversed_state's_energy_meV_per_formula_unit": {"r²SCAN+rVV10": 41.6, "r²SCAN": 36.6, "PBEsol": 37.5, "LDA": 42.8}, "antipolar_shift_near_halfway_A": {"r²SCAN+rVV10": 0.06, "r²SCAN": 0.07, "PBEsol": 0.05, "LDA": 0.04}, "r²SCAN+rVV10": {"polarisation_normal_to_the_film_uC_per_cm2": 30.7, "anions'_mean_travel_against_the_cations_A": 0.549, "effective_charge_of_an_anion_over_that_travel_e": -1.96, "images": {"charge_switched_uC_per_cm2": [0.0, 10.2, 21.6, 32.9, 43.3, 51.4, 58.8, 62.8, 71.1, 80.3, 87.1, 94.8, 102.9], "energy_meV_per_formula_unit": [0.0, 12.6, 33.7, 41.2, 39.9, 34.5, 33.1, 40.2, 50.4, 55.4, 52.8, 45.9, 41.6], "largest_force_left_eV_per_A": 0.05}}, "top": {"r²SCAN+rVV10": {"a_b_c_A": [5.261, 5.051, 5.098], "angles_deg": [87.6, 87.8, 87.8], "volume_per_cation_site_A3": 33.78, "by_element": {"Ba": {"coordination": 6.7, "bond_A": 2.545, "bader_charge_e": 1.53}, "Hf": {"coordination": 6.3, "bond_A": 2.106, "bader_charge_e": 2.72}, "Zr": {"coordination": 6.2, "bond_A": 2.121, "bader_charge_e": 2.68}, "O": {"coordination": 3.1, "bond_A": 2.116, "bader_charge_e": -1.35}}, "mean_anion_shifts_from_fluorite_A": {"tetragonal_along_a": 0.322, "polar_along_c": -0.116, "antipolar_along_c": 0.151}, "mean_stress_in_the_plane_GPa": -5.7}, "gap_eV": {"r²SCAN+rVV10": 4.3, "HSE06": 5.41}}}, "across the cation planes": {"motion": "The threefold oxygens go on through a plane of cations, by the Pbcm structure. That moves charge the opposite way to the other two routes.", "barrier_meV_per_formula_unit": {"r²SCAN+rVV10": 124.7, "r²SCAN": 136.5, "PBEsol": 126.0, "LDA": 122.3, "HSE06": 149.4}, "polarisation_uC_per_cm2": {"r²SCAN+rVV10": 61.5, "r²SCAN": 63.2, "PBEsol": 62.0, "LDA": 61.5}, "steepest_slope_as_a_field_there_and_back_MV_per_cm": {"r²SCAN+rVV10": [15.7, 17.9], "r²SCAN": [16.5, 18.7], "PBEsol": [16.6, 19.2], "LDA": [17.1, 20.2]}, "reversed_state's_energy_meV_per_formula_unit": {"r²SCAN+rVV10": -4.9, "r²SCAN": -4.2, "PBEsol": -4.3, "LDA": -5.3}, "r²SCAN+rVV10": {"polarisation_normal_to_the_film_uC_per_cm2": 36.6, "anions'_mean_travel_against_the_cations_A": 0.63, "effective_charge_of_an_anion_over_that_travel_e": -2.04, "images": {"charge_switched_uC_per_cm2": [0.0, 7.9, 18.5, 31.6, 46.5, 63.3, 79.5, 93.7, 105.5, 115.4, 122.9], "energy_meV_per_formula_unit": [0.0, 7.8, 34.3, 76.3, 112.6, 124.6, 112.0, 74.4, 31.4, 3.0, -4.9], "largest_force_left_eV_per_A": 0.07}}, "top": {"r²SCAN+rVV10": {"a_b_c_A": [5.232, 4.968, 5.019], "angles_deg": [89.3, 88.9, 89.0], "volume_per_cation_site_A3": 32.6, "by_element": {"Ba": {"coordination": 7.2, "bond_A": 2.611, "bader_charge_e": 1.52}, "Hf": {"coordination": 6.2, "bond_A": 2.107, "bader_charge_e": 2.71}, "Zr": {"coordination": 6.2, "bond_A": 2.121, "bader_charge_e": 2.67}, "O": {"coordination": 3.1, "bond_A": 2.106, "bader_charge_e": -1.35}}, "mean_anion_shifts_from_fluorite_A": {"tetragonal_along_a": 0.371, "polar_along_c": 0.624, "antipolar_along_c": 0.623}, "mean_stress_in_the_plane_GPa": -5.3}, "gap_eV": {"r²SCAN+rVV10": 4.13, "HSE06": 5.18}}}}, "easiest_uniform_route": {"r²SCAN+rVV10": "with the layers changing roles", "r²SCAN": "with the layers changing roles", "PBEsol": "with the layers changing roles", "LDA": "with the layers changing roles", "HSE06": "with the layers changing roles"}, "lowest_free_path_found": {"search": "PET-MAD relaxed 8 paths, towards 2 reversed states. The one that was kept, by its r²SCAN+rVV10 top, began as the route across the cation planes, taken by single rows of oxygen. It has 6 high summits in PET-MAD, of which r²SCAN+rVV10 refined 1.", "barrier_meV_per_formula_unit": {"r²SCAN+rVV10": 29.7, "r²SCAN": 29.1, "PBEsol": 26.9, "LDA": 29.6, "HSE06": 29.2}, "PET-MAD": {"deepest_well_on_the_way_under_both_polar_states_meV_per_formula_unit": 14}, "r²SCAN+rVV10": {"barrier_eV_per_cell": 0.95, "barrier_over_the_lowest_uniform_one": 0.54, "rows_of_oxygen_at_the_top": {"under a fifth of the way": 5, "on their way": 3, "over four fifths of the way": 0}}, "top": {"r²SCAN+rVV10": {"a_b_c_A": [5.2, 5.031, 5.1], "angles_deg": [87.8, 88.4, 88.6], "volume_per_cation_site_A3": 33.31, "by_element": {"Ba": {"coordination": 7.0, "bond_A": 2.584, "bader_charge_e": 1.52}, "Hf": {"coordination": 6.5, "bond_A": 2.113, "bader_charge_e": 2.71}, "Zr": {"coordination": 6.6, "bond_A": 2.133, "bader_charge_e": 2.68}, "O": {"coordination": 3.3, "bond_A": 2.122, "bader_charge_e": -1.35}}, "mean_anion_shifts_from_fluorite_A": {"tetragonal_along_a": 0.337, "polar_along_c": 0.42, "antipolar_along_c": 0.421}, "mean_stress_in_the_plane_GPa": -5.8}, "gap_eV": {"r²SCAN+rVV10": 4.34, "HSE06": 5.43}}}, "changes": {"from": "Hf0.5Zr0.5O2 with Ba on 3.12% of the cation sites and compensating vacancies on 1.56% of the O sites, as a (111) film at 0% biaxial strain", "the barrier to uniform reversal with the layers changing roles, in meV per formula unit": {"r²SCAN+rVV10": -11.9, "r²SCAN": -16.8, "PBEsol": -14.1, "LDA": -10.8, "HSE06": -19.6, "methods_agree_on_the_sign": "yes"}, "the barrier to uniform reversal across the cation planes, in meV per formula unit": {"r²SCAN+rVV10": -18.8, "r²SCAN": -17.8, "PBEsol": -18.9, "LDA": -21.1, "HSE06": -20.7, "methods_agree_on_the_sign": "yes"}, "the barrier on the lowest free path found, in meV per formula unit": {"r²SCAN+rVV10": -19.5, "r²SCAN": -19.2, "PBEsol": -18.3, "LDA": -19.8, "HSE06": -19.4, "methods_agree_on_the_sign": "yes"}, "the polarisation that reverses across the cation planes, in μC/cm²": {"r²SCAN+rVV10": -2.4, "r²SCAN": -2.3, "PBEsol": -2.1, "LDA": -2.3, "methods_agree_on_the_sign": "yes"}}, "r²SCAN+rVV10_structure_at_the_top_with_the_layers_changing_roles": {"cell_A": [[10.517, 0.214, 0.215], [0.184, 10.097, 0.215], [0.184, 0.214, 10.193]], "fractional_positions": {"Ba": "0.9810 0.9741 0.9950", "Hf": "0.0126 0.9963 0.5371; 0.9851 0.2654 0.7803; 0.0090 0.4840 0.5216; 0.9839 0.7638 0.2844; 0.2595 0.2581 0.5282; 0.2616 0.7619 0.5321; 0.4802 0.2509 0.2713; 0.4858 0.2534 0.7701; 0.5098 0.4983 0.0278; 0.5039 0.4882 0.5249; 0.4828 0.7566 0.2784; 0.7436 0.0261 0.7635; 0.7569 0.2650 0.0384; 0.7618 0.2689 0.5344; 0.7516 0.7453 0.0434", "Zr": "0.9842 0.2457 0.2666; 0.0128 0.5011 0.0355; 0.0112 0.7262 0.7489; 0.2303 0.9970 0.2777; 0.2533 0.0098 0.7719; 0.2610 0.2564 0.0358; 0.2397 0.5038 0.2791; 0.2519 0.5004 0.7877; 0.2674 0.7616 0.0353; 0.5163 0.9985 0.0242; 0.5065 0.9933 0.5276; 0.4945 0.7412 0.7636; 0.7401 0.0096 0.2822; 0.7428 0.5037 0.2895; 0.7515 0.5182 0.7879; 0.7613 0.7691 0.5387", "O": "0.1571 0.1221 0.1351; 0.0696 0.1033 0.3749; 0.1718 0.0969 0.6004; 0.0987 0.1211 0.8418; 0.1057 0.3715 0.1588; 0.1464 0.3703 0.4057; 0.1080 0.3602 0.6494; 0.1507 0.3689 0.9043; 0.1713 0.6050 0.1206; 0.0756 0.6087 0.3764; 0.1544 0.6147 0.6361; 0.0988 0.6128 0.8839; 0.1176 0.8525 0.1643; 0.1376 0.8643 0.4093; 0.1177 0.8658 0.6532; 0.1775 0.8644 0.8904; 0.4167 0.1456 0.1222; 0.3220 0.1503 0.3676; 0.4065 0.1375 0.6328; 0.3408 0.1426 0.8818; 0.3557 0.3888 0.1519; 0.3958 0.3847 0.4043; 0.3545 0.3824 0.6520; 0.4052 0.3854 0.9013; 0.4178 0.6438 0.1329; 0.3240 0.6492 0.3760; 0.4048 0.6331 0.6264; 0.3520 0.6350 0.8821; 0.3579 0.8943 0.1497; 0.3890 0.8880 0.4035; 0.3660 0.8788 0.6489; 0.4309 0.8800 0.8971; 0.6606 0.1085 0.1244; 0.5727 0.1072 0.3725; 0.6515 0.1252 0.6170; 0.5898 0.1203 0.8716; 0.6024 0.3602 0.1514; 0.6440 0.3704 0.4076; 0.6069 0.3755 0.6568; 0.6543 0.3902 0.9076; 0.6619 0.5963 0.1316; 0.5759 0.6105 0.3792; 0.6530 0.6280 0.6410; 0.6052 0.6396 0.8972; 0.5996 0.8542 0.1455; 0.6411 0.8678 0.4066; 0.6173 0.8820 0.6632; 0.7161 0.9042 0.9203; 0.8952 0.1480 0.1357; 0.8199 0.1534 0.3796; 0.9069 0.1437 0.6313; 0.8318 0.1608 0.8722; 0.8529 0.3930 0.1542; 0.8957 0.3856 0.4049; 0.8559 0.3929 0.6556; 0.9011 0.4009 0.9055; 0.9163 0.6474 0.1316; 0.8235 0.6510 0.3828; 0.9083 0.6350 0.6218; 0.8520 0.6669 0.8773; 0.8379 0.8689 0.1733; 0.8920 0.8933 0.4164; 0.8715 0.8859 0.6747"}}, "run_times": ["tighter r²SCAN+rVV10 relaxations of the phases in our DFT code, 5 runs (95 atoms): 66 to 114 s each on 8 vCPUs (AMD EPYC 9755, Intel Xeon).", "one route's r²SCAN+rVV10 relaxations and elastic bands in our DFT code, with starts and steps from PET-MAD, 3 runs (95 atoms): 679 to 1,925 s each on 8 vCPUs (AMD EPYC 9755, Intel Xeon Platinum 8488C).", "a search for paths with PET-MAD, and its r²SCAN+rVV10 saddles in our DFT code, 2 runs (95 atoms): 800 to 1,214 s each on 16 vCPUs (AMD EPYC 9755, Intel Xeon 6975P-C).", "r²SCAN+rVV10 single points in our DFT code, with a search for lower electronic states and Bader charges (95 atoms): 1,611 s on 8 vCPUs (AMD EPYC 9755).", "the phases, bands and saddle relaxed again in r²SCAN, in our DFT code, with steps from PET-MAD (95 atoms): 1,602 s on 8 vCPUs (Intel Xeon 6975P-C).", "tighter r²SCAN relaxations of the phases in our DFT code (95 atoms): 227 s on 8 vCPUs (AMD EPYC 9755).", "r²SCAN single points in our DFT code, with a search for lower electronic states (95 atoms): 773 s on 8 vCPUs (AMD EPYC 9755).", "the phases, bands and saddle relaxed again in PBEsol, in our DFT code, with steps from PET-MAD (95 atoms): 971 s on 8 vCPUs (AMD EPYC 9755).", "tighter PBEsol relaxations of the phases in our DFT code (95 atoms): 202 s on 8 vCPUs (AMD EPYC 9755).", "PBEsol single points in our DFT code, with a search for lower electronic states (95 atoms): 148 s on 8 vCPUs (AMD EPYC 9755).", "the phases, bands and saddle relaxed again in LDA, in our DFT code, with steps from PET-MAD (95 atoms): 1,317 s on 8 vCPUs (AMD EPYC 9755).", "tighter LDA relaxations of the phases in our DFT code (95 atoms): 164 s on 8 vCPUs (AMD EPYC 9755).", "LDA single points in our DFT code, with a search for lower electronic states (95 atoms): 161 s on 8 vCPUs (AMD EPYC 9755).", "HSE06 single points in our DFT code, with a search for lower electronic states, 3 runs (95 atoms): 13 to 66 s each on one H100.", "r²SCAN+rVV10 single points in our DFT code, with a search for lower electronic states and Berry phases (95 atoms): 2,316 s on 8 vCPUs (AMD EPYC 9755).", "r²SCAN single points in our DFT code, with a search for lower electronic states and Berry phases (95 atoms): 1,350 s on 8 vCPUs (AMD EPYC 9755).", "PBEsol single points in our DFT code, with a search for lower electronic states and Berry phases (95 atoms): 327 s on 8 vCPUs (AMD EPYC 9755).", "LDA single points in our DFT code, with a search for lower electronic states and Berry phases (95 atoms): 345 s on 8 vCPUs (AMD EPYC 9755)."]}